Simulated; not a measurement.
{"fragment": "SiH3", "formula": "SiH3", "covered_by": "PF3*, 5 in the cell, or 4.3 a nm²", "face": "CoSi(100)", "about": "Part of a network of reactions for the thermal atomic layer deposition of CoSi on itself. The slab was cut from the crystal at rev-vdW-DF2's lattice (a = 4.419 Å), and is 7.5 Å thick, with its lowest 50% of atoms held and Co and Si outermost. In rev-vdW-DF2 it had the lowest surface energy, by only 1 to 3%, of 29 endings of 6 low-index faces that aren't polar, each in its smallest cell, at chemical potentials midway between those of the film's equilibria with its two neighbouring solids. In rev-vdW-DF2's tests of this slab with Cl, CO and an adatom, a finer k-mesh than the energies' moved an energy of adsorption by up to 0.008 eV (0.5%), a wider cell (where the site was the same) by 0.005 eV (0.3%), and more held layers by 0.01 eV (0.7%), where the percentages are of those energies' mean size. The clean slab has no moment in rev-vdW-DF2, but r²SCAN+rVV10 has a magnetic state that is 20 meV an atom lower, which isn't used.", "method": "Plane-wave PAW DFT in our DFT code. rev-vdW-DF2 made the structures and vibrations, from starts that learned potentials proposed, and r²SCAN+rVV10, optB88-vdW and RPBE are single points on those structures. optB88-vdW is close kin to rev-vdW-DF2, so their agreement shows little. RPBE has no dispersion, so it binds large fragments too weakly, to the slab and to each other. A star marks what is adsorbed. Energies are electronic, with no zero-point energy unless they say so. PET-MAD ran with D3 dispersion. The slab is Co48Si48, with its lowest 48 atoms held, in a cell of 1.17 nm² by 25 Å, with a dipole correction. Its k-mesh is 2×2 shifted for structures and 3×3 for energies, which are extrapolated from a Gaussian smearing of 0.2 eV. Each energy had a search for lower electronic states. rev-vdW-DF2's also tested for a magnet, and the other methods have spin only where it found one. In a bond or a structure the slab's atoms are marked (s) and the layer's (l), and z is from the slab's highest atom under the layer alone. Atoms count as bonded within 1.22 times the sum of their covalent radii plus 0.1 Å, and hollows of different stacking aren't told apart. Wavenumbers are with the slab held still, so by the reduced mass the stretch of a bond to one of its atoms is too low, by up to about half where that atom is much the lighter. The layer is held still too, so the stretch of a heavy atom's bond to one of its light atoms can be several times too low. The layer's copies are spectators, and whatever the equation names is added to them. Every structure has that same count, which stay whole on the slab but are arranged anew, and its energy is taken against the layer alone, as its own search arranged it, which needn't be the lowest way. What is added can squeeze the spectators into the rest of a small cell, which can cost more than on a wide face at this coverage. Only a metal atom that is added, bare or in a complex, may bond to spectators, and not if one of its ligands is their like. Any other bond to one counts as another species, and so as another step. Whether such a layer would form, or last at a process's temperature, isn't tested here.", "the_layer_alone_in_rev-vdW-DF2": {"copies_by_their_bonds": {"P to 1 Co": 5}}, "known_errors": ["Against 9 binding energies of H, O and small molecules on Ru, Rh and Ir, derived from measurements, the mean absolute error was 0.33 eV (29% of the mean size) in rev-vdW-DF2, 0.49 (43%) in r²SCAN+rVV10, 0.33 (29%) in optB88-vdW and 0.29 (25%) in RPBE. In rev-vdW-DF2, all of them were too strong. RPBE's error is mostly that of NH₃ and two alkanes, which it binds too weakly or not at all. In rev-vdW-DF2, 7 differences between them of over 0.2 eV (0.61 on average) were 25% off, and 100% had the right sign. So rev-vdW-DF2 missed our pass mark (0.2 eV and 25%, with differences under 50% off and 85% right in sign). Trends between faces are barely tested. No measured case had a halogen, a precursor or a large ligand, or was on Mo or a compound.", "That check is of clean faces. Among spectators only two values were checked, water's binding among O on Ru and CO's barrier to burning among O on Rh (with 0.44 of a layer, against the measured 0.5), and the mean absolute error was 0.18 eV (20% of the mean size) in rev-vdW-DF2, 0.33 (37%) in r²SCAN+rVV10, 0.18 (21%) in optB88-vdW and 0.27 (30%) in RPBE. These are too few for a pass.", "A lower arrangement may exist. A fragment that is no step's reactant has seldom had such a start.", "Of 161 random states and tops on covered faces, a search twice as long from another seed found one lower by over 0.1 eV for 29 (18%), by 1.12 eV at most, and only a higher one for 25. It found one for 1 of the 2 that had none.", "In 14 random cases with no spin in the narrower cells, VASP's r²SCAN+rVV10 gave the saddles' heights over their two ends within 0.008 eV of this program's on average (1.0% of their mean size), and 0.04 eV at worst."], "search": "The learned potential PET-MAD relaxed 68 starts, and then 32 changes to the lowest. Some were set aside, as a spectator broke up (3 starts); a spectator rose out of contact with the slab (2 starts). Another learned potential relaxed the lowest again. DFT relaxed 5 of the proposed structures.", "reaction": "SiH4(g) → SiH3* + 0.5 H2(g)", "its_energy_eV": {"covered": {"rev-vdW-DF2": -0.92, "r²SCAN+rVV10": -1.17, "optB88-vdW": -0.75, "RPBE": -0.03, "range": "1.14 eV, 159% of their mean size (0.42 eV without RPBE)", "signs": "too near zero to tell"}, "clean": {"rev-vdW-DF2": -1.21, "r²SCAN+rVV10": -1.45, "optB88-vdW": -1.03, "RPBE": -0.65}}, "rise_from_the_clean_face_eV": {"rev-vdW-DF2": 0.29, "r²SCAN+rVV10": 0.28, "optB88-vdW": 0.27, "RPBE": 0.62, "range": "0.35 eV, 96% of their mean size (0.02 eV without RPBE)", "signs": "agree"}, "in_rev-vdW-DF2": {"bonded": "Si to 2 Co and 2 Si; H to 1 Co", "bonded_on_the_clean_face": "Si to 2 Co and 2 Si; H to 1 Co", "bonds_to_the_slab_Å": {"Si1–Co(s)": [2.25, 2.41], "Si1–Si(s)": [2.77, 2.82], "H4–Co(s)": [1.56]}, "own_bonds_Å": {"Si1–H2": 1.48, "Si1–H3": 1.48, "Si1–H4": 1.75}, "bader_charge_e": 0.15, "bader_charges_e": {"Si1": 1.8, "H2": -0.62, "H3": -0.63, "H4": -0.39}, "work_function_eV": {"the_layer_alone": 5.52, "with_it": 5.47}, "wavenumbers_cm-1": "171 185 322 421 490 592 642 948 969 1698 2231 2235", "to_the_nearest_spectators_Å": ["H2–F(l) 2.23", "Si1–F(l) 3.44", "Si1–P(l) 3.68"], "structure_Å": "Si1 0.00 0.00 1.41; H2 0.37 1.26 2.10; H3 0.14 -1.05 2.45; H4 -1.74 0.21 1.47; Co(s) 0.86 -0.49 -0.78; Si(s) -0.19 1.75 -0.79; Si(s) -0.74 -2.13 -0.19; Co(s) -1.67 0.06 -0.09; F(l) 1.12 3.04 3.21; F(l) 3.13 0.38 2.79; P(l) 1.55 -3.27 2.08"}, "run_times": ["a search for a fragment's layers with the learned potential PET-MAD (132 atoms): 3,594 s on 16 vCPUs (AMD EPYC).", "anneals by molecular dynamics, and relaxations with a learned potential, and not DFT (116 atoms): 90 s on one shared H100.", "relaxations with a learned potential, and not DFT, 2 runs (116 to 120 atoms): 2 s each on one shared H100.", "rev-vdW-DF2 relaxation of a slab in our DFT code, 9 runs (116 to 120 atoms): 107 to 273 s each on 16 vCPUs (AMD EPYC, Intel Xeon).", "rev-vdW-DF2 single point on a slab in our DFT code, with a search for lower electronic states, 4 runs (116 to 120 atoms): 25 to 888 s each on 16 vCPUs (AMD EPYC).", "a search for a fragment's poses with the learned potential PET-MAD (100 atoms): 205 s on 16 vCPUs (AMD EPYC).", "a search for a fragment's poses among spectators with the learned potential PET-MAD (120 atoms): 378 s on 16 vCPUs (AMD EPYC).", "r²SCAN+rVV10 single point on a slab in our DFT code, with a search for lower electronic states, 2 runs (116 to 120 atoms): 164 to 342 s each on 16 vCPUs (AMD EPYC, Intel Xeon).", "optB88-vdW single point on a slab in our DFT code, with a search for lower electronic states, 2 runs (116 to 120 atoms): 99 to 199 s each on 16 vCPUs (AMD EPYC, Intel Xeon).", "RPBE single point on a slab in our DFT code, with a search for lower electronic states, 2 runs (116 to 120 atoms): 41 to 47 s each on 16 vCPUs (AMD EPYC).", "rev-vdW-DF2 force constants of an adsorbate by finite differences in our DFT code (120 atoms): 361 s on 16 vCPUs (AMD EPYC)."]}